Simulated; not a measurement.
{"series": "Ions by the loss of NH2 from AlMeₙ(NH2), in the gas", "what_changes": "the number of Me ligands, n", "about": "These values are gathered from the members' own records, and the series may have further members that aren't given here. A pair of members is compared in the methods that have both. The methods disagree on it if two put it in opposite orders, each by more than any stated margin, and it's otherwise too close to tell if one is within that margin. Signs are counted likewise. A percentage is null where the mean size is within the margin. Agreement between methods doesn't show that they're right.", "quantities": [{"quantity": "the threshold at 0 K of dissociative attachment, with the electron on what is lost, in eV", "methods_and_checks": ["A threshold is the least energy that an electron has to bring for the parts at rest, with no barrier or resonance calculated, and a negative one means that the step gives out energy. Single points in PySCF, in a triple-zeta basis with diffuse functions (quadruple zeta for CCSD(T)), on ωB97X-D3(BJ) structures, with a shared spin–orbit shift and, unless the value is vertical, zero-point energy. A member may never have been made. Each ion has the lowest form that any start reached. Other isomers weren't searched for, and may lie lower. Thresholds of attachment aren't checked against measurements."], "members": [{"member": "e⁻ + Al(NH2) → Al + NH2⁻", "ωB97M-V": 3.77, "PBE0-D3(BJ)": 3.67, "r²SCAN-D4": 3.64, "B2GP-PLYP-D3(BJ)": 3.68, "CCSD(T)": 3.64}, {"member": "e⁻ + AlMe(NH2) → AlMe + NH2⁻", "ωB97M-V": 2.17, "PBE0-D3(BJ)": 2.49, "r²SCAN-D4": 2.61, "B2GP-PLYP-D3(BJ)": 2.36, "CCSD(T)": 2.22}, {"member": "e⁻ + AlMe2(NH2) → AlMe2 + NH2⁻", "ωB97M-V": 4.1, "PBE0-D3(BJ)": 3.94, "r²SCAN-D4": 3.9, "B2GP-PLYP-D3(BJ)": 4.01, "CCSD(T)": 3.99}], "agreement": {"margin": 0.05, "all methods": {"on_each_member's_sign": {"agree": 3, "disagree": 0}, "on_each_pair's_order": {"agree": 3, "disagree": 0}}, "PBE0-D3(BJ) against ωB97M-V": {"on_each_member's_sign": {"agree": 3, "disagree": 0}, "on_each_pair's_order": {"agree": 3, "disagree": 0}, "mean_difference": 0.02, "mean_absolute_difference_as_percent_of_the_mean_size": 5.8, "mean_absolute_difference_in_changes_between_members_as_percent_of_their_mean_size": 24.9}, "r²SCAN-D4 against ωB97M-V": {"on_each_member's_sign": {"agree": 3, "disagree": 0}, "on_each_pair's_order": {"agree": 3, "disagree": 0}, "mean_difference": 0.0367, "mean_absolute_difference_as_percent_of_the_mean_size": 7.7, "mean_absolute_difference_in_changes_between_members_as_percent_of_their_mean_size": 33.2}, "B2GP-PLYP-D3(BJ) against ωB97M-V": {"on_each_member's_sign": {"agree": 3, "disagree": 0}, "on_each_pair's_order": {"agree": 3, "disagree": 0}, "mean_difference": 0.00333, "mean_absolute_difference_as_percent_of_the_mean_size": 3.7, "mean_absolute_difference_in_changes_between_members_as_percent_of_their_mean_size": 14.5}, "CCSD(T) against ωB97M-V": {"on_each_member's_sign": {"agree": 3, "disagree": 0}, "on_each_pair's_order": {"agree": 3, "disagree": 0}, "mean_difference": -0.0633, "mean_absolute_difference_as_percent_of_the_mean_size": 2.9, "mean_absolute_difference_in_changes_between_members_as_percent_of_their_mean_size": 9.3}}}, {"quantity": "the threshold at 0 K of dissociative ionisation, in eV", "methods_and_checks": ["A threshold is the least energy that an electron has to bring for the parts at rest, with no barrier or resonance calculated, and a negative one means that the step gives out energy. Single points in PySCF, in a triple-zeta basis with diffuse functions (quadruple zeta for CCSD(T)), on ωB97X-D3(BJ) structures, with a shared spin–orbit shift and, unless the value is vertical, zero-point energy. A member may never have been made. Each ion has the lowest form that any start reached. Other isomers weren't searched for, and may lie lower. The check that follows covers only the members that are marked as within it. On 16 measured thresholds of dissociative ionisation (of halomethanes, three hydrides and three carbonyls), ωB97M-V is off by a mean of 0.25 eV (2.1%), which passes the limit of 3% that was set beforehand, as do its trends."], "members": [{"member": "e⁻ + Al(NH2) → Al⁺ + NH2 + 2 e⁻", "ωB97M-V": 10.09, "PBE0-D3(BJ)": 10.29, "r²SCAN-D4": 10.33, "B2GP-PLYP-D3(BJ)": 10.21, "CCSD(T)": 10.33}, {"member": "e⁻ + AlMe(NH2) → AlMe⁺ + NH2 + 2 e⁻", "ωB97M-V": 10.58, "PBE0-D3(BJ)": 10.67, "r²SCAN-D4": 10.7, "B2GP-PLYP-D3(BJ)": 10.68, "CCSD(T)": 10.8}, {"member": "e⁻ + AlMe2(NH2) → AlMe2⁺ + NH2 + 2 e⁻", "ωB97M-V": 10.76, "PBE0-D3(BJ)": 10.67, "r²SCAN-D4": 10.7, "B2GP-PLYP-D3(BJ)": 10.75, "CCSD(T)": 10.88}], "agreement": {"margin": 0.05, "all methods": {"on_each_member's_sign": {"agree": 3, "disagree": 0}, "on_each_pair's_order": {"agree": 2, "disagree": 0, "too_close_to_tell": 1}}, "PBE0-D3(BJ) against ωB97M-V": {"on_each_member's_sign": {"agree": 3, "disagree": 0}, "on_each_pair's_order": {"agree": 2, "disagree": 0, "too_close_to_tell": 1}, "mean_difference": 0.0667, "mean_absolute_difference_as_percent_of_the_mean_size": 1.2, "mean_absolute_difference_in_changes_between_members_as_percent_of_their_mean_size": 43.3}, "r²SCAN-D4 against ωB97M-V": {"on_each_member's_sign": {"agree": 3, "disagree": 0}, "on_each_pair's_order": {"agree": 2, "disagree": 0, "too_close_to_tell": 1}, "mean_difference": 0.1, "mean_absolute_difference_as_percent_of_the_mean_size": 1.3, "mean_absolute_difference_in_changes_between_members_as_percent_of_their_mean_size": 44.8}, "B2GP-PLYP-D3(BJ) against ωB97M-V": {"on_each_member's_sign": {"agree": 3, "disagree": 0}, "on_each_pair's_order": {"agree": 3, "disagree": 0}, "mean_difference": 0.07, "mean_absolute_difference_as_percent_of_the_mean_size": 0.7, "mean_absolute_difference_in_changes_between_members_as_percent_of_their_mean_size": 19.4}, "CCSD(T) against ωB97M-V": {"on_each_member's_sign": {"agree": 3, "disagree": 0}, "on_each_pair's_order": {"agree": 3, "disagree": 0}, "mean_difference": 0.193, "mean_absolute_difference_as_percent_of_the_mean_size": 1.8, "mean_absolute_difference_in_changes_between_members_as_percent_of_their_mean_size": 17.9}}}, {"quantity": "the threshold at 0 K of dissociative attachment, with the electron on what remains, in eV", "methods_and_checks": ["A threshold is the least energy that an electron has to bring for the parts at rest, with no barrier or resonance calculated, and a negative one means that the step gives out energy. Single points in PySCF, in a triple-zeta basis with diffuse functions (quadruple zeta for CCSD(T)), on ωB97X-D3(BJ) structures, with a shared spin–orbit shift and, unless the value is vertical, zero-point energy. A member may never have been made. Each ion has the lowest form that any start reached. Other isomers weren't searched for, and may lie lower. Thresholds of attachment aren't checked against measurements."], "members": [{"member": "e⁻ + Al(NH2) → Al⁻ + NH2", "ωB97M-V": 4.12, "PBE0-D3(BJ)": 3.7, "r²SCAN-D4": 3.58, "B2GP-PLYP-D3(BJ)": 4.02, "CCSD(T)": 3.93}, {"member": "e⁻ + AlMe2(NH2) → AlMe2⁻ + NH2", "ωB97M-V": 3.84, "PBE0-D3(BJ)": 3.7, "r²SCAN-D4": 3.72, "B2GP-PLYP-D3(BJ)": 3.85, "CCSD(T)": 3.73}], "agreement": {"margin": 0.05, "all methods": {"on_each_member's_sign": {"agree": 2, "disagree": 0}, "on_each_pair's_order": {"agree": 0, "disagree": 1}}, "PBE0-D3(BJ) against ωB97M-V": {"on_each_member's_sign": {"agree": 2, "disagree": 0}, "on_each_pair's_order": {"agree": 0, "disagree": 0, "too_close_to_tell": 1}, "mean_difference": -0.28, "mean_absolute_difference_as_percent_of_the_mean_size": 7.0, "mean_absolute_difference_in_changes_between_members_as_percent_of_their_mean_size": 100.0}, "r²SCAN-D4 against ωB97M-V": {"on_each_member's_sign": {"agree": 2, "disagree": 0}, "on_each_pair's_order": {"agree": 0, "disagree": 1}, "mean_difference": -0.33, "mean_absolute_difference_as_percent_of_the_mean_size": 8.3, "mean_absolute_difference_in_changes_between_members_as_percent_of_their_mean_size": 150.0}, "B2GP-PLYP-D3(BJ) against ωB97M-V": {"on_each_member's_sign": {"agree": 2, "disagree": 0}, "on_each_pair's_order": {"agree": 1, "disagree": 0}, "mean_difference": -0.045, "mean_absolute_difference_as_percent_of_the_mean_size": 1.4, "mean_absolute_difference_in_changes_between_members_as_percent_of_their_mean_size": 39.3}, "CCSD(T) against ωB97M-V": {"on_each_member's_sign": {"agree": 2, "disagree": 0}, "on_each_pair's_order": {"agree": 1, "disagree": 0}, "mean_difference": -0.15, "mean_absolute_difference_as_percent_of_the_mean_size": 3.8, "mean_absolute_difference_in_changes_between_members_as_percent_of_their_mean_size": 28.6}}}]}